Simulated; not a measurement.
{"what": "The passage of one In atom through monolayer h-BN with a single B vacancy, at 4% biaxial tension.", "series": ["Metals through monolayer h-BN with a single B vacancy, at 4% biaxial tension (the metal changes)", "In through monolayer h-BN with a single B vacancy, under biaxial tension (the strain changes)"], "method": "Plane-wave PAW DFT in our DFT code, with a smooth cutoff about 510 eV, Gaussian smearing of 0.01 eV, a dipole correction and a search for lower electronic states at each minimum and top. Structures, and every value that names no other method, are from r²SCAN+rVV10 on Γ alone, at its own lattice constant. The values of HSE06+rVV10, rev-vdW-DF2, RPBE are single points at those structures, and not their own minima or saddles. HSE06's rVV10 has our DFT code's own fitted damping. RPBE has no dispersion. VASP 6.6.1 repeated r²SCAN+rVV10's single points with its own PAW datasets, at 600 eV. The periodic cell is neutral, with one guest, and the sheet free-standing, with no substrate, metal film or field. Energies are static, with no zero-point or thermal terms, and with collinear spin and no spin–orbit coupling.", "search": "The learned potential PET-MAD-S 1.6 proposed the structures: it dropped the atom on up to ten spots of each face (or of one, where they're alike) and put it at 16 random places in the sheet, all within 2.3 Å of the defect's middle, and relaxed 3 ways through, of which 1 had its minima relaxed in DFT. The minima and tops given here were then relaxed in r²SCAN+rVV10, with every atom free and the cell fixed, the tops by a climbing elastic band. The atom was also dropped into the widest channel in r²SCAN+rVV10 itself. The path is the lowest over all those hops, which may be joined through copies by symmetry. Hops that looked far lower than the highest weren't climbed. No path was tried on which the atom stays behind in place of one of the sheet's, so a lower route may exist.", "lab_check": "The barriers are unchecked, as we found no measured one for a metal's passage through a known opening. Against related measurements, mostly on supported sheets or bulk crystals, r²SCAN+rVV10 missed two of our marks. Taking a top under the free atom's energy plus 0.3 eV as passable, it gave 4 of 5 reported outcomes (3 of them inferred with DFT's help), but not the only one that was blocked, Au at bilayer silica. For K on graphene it gave a binding 46% (0.46 eV) stronger, and a height just over 7% lower, than those on graphite, against marks of 25% and 7%. It met our marks on 6 bond lengths in graphene's holes (1.2% off on average; 4 are EXAFS fits of N-doped carbon powders) and on adatoms' sites and magnetism (5 of 6 right, but not Co's site).", "known_errors": "The search can miss a lower path or minimum. A second one, with other random starts and twice the effort, moved 5 of 58 random cases' barriers by over 0.1 eV: one down by 0.4 eV (53%), and four up by 8 to 14%. Another learned potential led DFT to a barrier over 0.1 eV lower in 2 of 27 (by 4 to 5%), and to such a deeper minimum in 1 of 28 (by 7% of its binding). Cells about twice as large moved 10 barriers by 0.05 eV on average (1.5% of their mean, but 45% of the smallest), and their binding energies by up to 7%, though the cases that depend most on the k-mesh weren't among them. In 4 cases VASP, on the same structures, differed by up to 0.02 eV in the barrier (at most 8%) and up to 0.13 eV in the binding energy (29% of that one).", "definitions": "A minimum counts if the guest has pulled none of the sheet's atoms from its place and lies within 3.1 Å of the defect's axis, or else only where no other was found. A landing is the lowest such one that an atom dropped from that side relaxed into, which can lie within the sheet, or at which the proposed paths stopped at over 0.5 Å from the middle on that side, if the way from there has the same top. A barrier is the path's top over that landing, so it leaves out the energy to get away again afterwards. The binding energy is the free atom's and the empty sheet's, less that of the deepest minimum that counts, which needn't lie on the path. A height is over the sheet's middle plane, as that lies about the atom. The solid metal is tetragonal In.", "empty_sheet": {"cell": "N36B35", "unstrained_lattice_constant_A": 2.499, "faces_are_alike": true, "widest_straight_channel_radius_to_the_nuclei_A": 1.78, "buckling_A": 0.0, "cell_moment_muB": {"r²SCAN+rVV10": 1.0, "HSE06+rVV10": 1.0, "rev-vdW-DF2": 1.0, "RPBE": 1.0, "r²SCAN+rVV10 in VASP": 1.0}, "highest_filled_and_lowest_empty_level_from_the_upper_vacuum_eV": {"r²SCAN+rVV10": [-6.18, -4.76], "HSE06+rVV10": [-6.73, -4.4]}, "about": "This is the lowest form that was found from starts near the plain cut. One whose atoms have hopped to other sites could be lower.", "largest_move_as_the_opening_relaxed_A": 0.3}, "free_atom_moment_muB": {"r²SCAN+rVV10": 1.0, "HSE06+rVV10": 1.0, "rev-vdW-DF2": 1.0, "RPBE": 1.0, "r²SCAN+rVV10 in VASP": 1.0}, "outcome": "In r²SCAN+rVV10 the opening holds the atom 6.1 eV more tightly than the perfect sheet does, so getting away costs more than passing.", "energies": {"barrier_from_above_eV": {"r²SCAN+rVV10": 0.26, "HSE06+rVV10": 0.17, "rev-vdW-DF2": 0.36, "RPBE": 0.48, "r²SCAN+rVV10 in VASP": 0.26}, "binding_energy_eV": {"r²SCAN+rVV10": 6.46, "HSE06+rVV10": 6.87, "rev-vdW-DF2": 6.3, "RPBE": 5.3, "r²SCAN+rVV10 in VASP": 6.44}, "top_over_the_free_atom_eV": {"r²SCAN+rVV10": -6.2, "HSE06+rVV10": -6.7, "rev-vdW-DF2": -5.94, "RPBE": -4.82, "r²SCAN+rVV10 in VASP": -6.18}, "deepest_minimum_over_the_solid_metal_eV": {"r²SCAN+rVV10": -3.82}, "top_over_the_solid_metal_eV": {"r²SCAN+rVV10": -3.56}, "deepest_minimum_over_an_adatom_on_the_perfect_sheet_eV": {"r²SCAN+rVV10": -6.11, "HSE06+rVV10": -6.54, "rev-vdW-DF2": -5.97, "RPBE": -5.39}, "top_over_an_adatom_on_the_perfect_sheet_eV": {"r²SCAN+rVV10": -5.85, "HSE06+rVV10": -6.37, "rev-vdW-DF2": -5.61, "RPBE": -4.9}}, "agreement": {"barrier_from_above": "The 4 functionals span 0.31 eV (119% of r²SCAN+rVV10's value), and agree on the sign.", "binding_energy": "The 4 functionals span 1.57 eV (24% of r²SCAN+rVV10's value), and agree on the sign.", "top_over_the_free_atom": "The 4 functionals span 1.88 eV (30% of r²SCAN+rVV10's value), and agree on the sign."}, "landing_from_above": {"height_A": 0.82, "nearest_neighbours_A": {"N": [1.97, 1.97, 1.97]}, "guest_hirshfeld_moment_muB": 0.0, "guest_bader_charge_e": 1.58, "largest_move_of_a_sheet_atom_A": 0.34, "cell_moment_muB": {"r²SCAN+rVV10": 0.0, "HSE06+rVV10": 0.0, "rev-vdW-DF2": 0.0, "RPBE": 0.0, "r²SCAN+rVV10 in VASP": 0.0}, "highest_filled_and_lowest_empty_level_from_the_upper_vacuum_eV": {"r²SCAN+rVV10": [-5.83, -3.16], "HSE06+rVV10": [-6.36, -2.97]}}, "top_of_the_path": {"height_A": 0.0, "nearest_neighbours_A": {"N": [1.91, 1.92, 1.92]}, "guest_hirshfeld_moment_muB": 0.0, "guest_bader_charge_e": 1.61, "largest_move_of_a_sheet_atom_A": 0.2, "cell_moment_muB": {"r²SCAN+rVV10": 0.0, "HSE06+rVV10": 0.0, "rev-vdW-DF2": 0.0, "RPBE": 0.0, "r²SCAN+rVV10 in VASP": 0.0}, "highest_filled_and_lowest_empty_level_from_the_upper_vacuum_eV": {"r²SCAN+rVV10": [-6.07, -1.12], "HSE06+rVV10": [-6.61, -1.18]}, "energy_of_bending_the_sheet_alone_eV": 0.83}, "path": {"about": "From above to below, in r²SCAN+rVV10. Energies count from the landing from above, and the images' include the smearing's entropy.", "steps": [{"minimum_eV": 0.0, "height_A": 0.82, "nearest_neighbours_A": {"N": [1.97, 1.97, 1.97]}}, {"hop": "climbed", "top_eV": 0.26, "images_height_A": [0.82, 0.66, 0.0, -0.67, -0.82], "images_eV": [0.0, 0.07, 0.26, 0.07, 0.0], "images_cell_moment_muB": [0, 0, 0, 0, 0]}, {"minimum_eV": 0.0, "height_A": -0.82, "nearest_neighbours_A": {"N": [1.97, 1.97, 1.97]}}], "crosses_this_far_from_the_axis_A": 0.0}, "structures": {"about": "Cartesian positions in Å, from r²SCAN+rVV10, of the guest and of 24 of the sheet's atoms about its way.", "cell": [[15.596, 0.0, 0.0], [-7.798, 13.507, 0.0], [0.0, 0.0, 14.0]], "empty": ["N 1.55 -0.91 0.00", "B -1.35 2.31 0.00", "N -0.01 1.80 0.00", "N -1.32 3.81 0.00", "B 1.33 -2.32 0.00", "N 2.64 -3.05 0.00", "B 2.66 0.01 0.00", "N 3.95 -0.76 0.00", "B 1.34 2.30 0.00", "N 2.62 1.51 0.00", "B 0.00 4.53 0.00", "N 1.31 3.80 0.00", "B 3.93 -2.27 0.00", "B 3.91 2.26 0.00", "N -3.95 -0.76 0.00", "B -3.92 -2.26 0.00", "N -2.63 -3.04 0.00", "B -2.66 0.02 0.00", "N -1.54 -0.89 0.00", "B -3.92 2.26 0.00", "N -2.62 1.52 0.00", "B 0.00 -4.52 0.00", "B -1.32 -2.31 0.00", "N 0.00 -3.03 0.00"], "landing_from_above": ["In 0.00 0.00 0.99", "N 1.60 -0.93 0.32", "B -1.33 2.38 0.14", "N 0.00 1.85 0.33", "N -1.33 3.84 -0.02", "B 1.40 -2.34 0.13", "N 2.66 -3.08 -0.03", "B 2.73 -0.04 0.13", "N 4.00 -0.77 -0.03", "B 1.33 2.38 0.14", "N 2.62 1.51 0.12", "B 0.00 4.56 -0.03", "N 1.33 3.84 -0.02", "B 3.95 -2.28 -0.04", "B 3.91 2.26 0.03", "N -4.00 -0.77 -0.02", "B -3.95 -2.28 -0.03", "N -2.66 -3.08 -0.02", "B -2.73 -0.04 0.14", "N -1.60 -0.93 0.33", "B -3.91 2.26 0.03", "N -2.62 1.51 0.13", "B 0.00 -4.52 0.02", "B -1.40 -2.34 0.13", "N 0.00 -3.02 0.12"], "top_of_the_path": ["In 0.00 0.00 0.00", "N 1.66 -0.96 -0.16", "B -1.34 2.41 0.06", "N 0.00 1.91 0.11", "N -1.34 3.87 0.01", "B 1.42 -2.37 -0.07", "N 2.68 -3.10 -0.01", "B 2.76 -0.04 -0.06", "N 4.03 -0.77 -0.01", "B 1.34 2.41 0.03", "N 2.62 1.51 -0.01", "B 0.00 4.58 0.01", "N 1.34 3.87 0.00", "B 3.96 -2.29 -0.01", "B 3.92 2.26 -0.01", "N -4.03 -0.77 0.01", "B -3.96 -2.29 0.00", "N -2.68 -3.10 -0.01", "B -2.76 -0.04 0.03", "N -1.65 -0.96 0.04", "B -3.92 2.26 0.02", "N -2.62 1.51 0.04", "B 0.00 -4.52 -0.02", "B -1.42 -2.37 -0.01", "N 0.00 -3.03 -0.03"]}, "run_times": ["relaxation with r²SCAN+rVV10 in our DFT code (2 atoms): 4 s on 8 vCPUs (AMD EPYC).", "starting structures, relaxed by the learned potential PET-MAD-S 1.6 (71 atoms): 55 s on 4 vCPUs (AMD EPYC).", "r²SCAN+rVV10 relaxations in our DFT code, with searches for lower electronic states, 17 runs (71 to 72 atoms): 75 to 261 s each on 16 vCPUs (AMD EPYC, Intel Xeon).", "a search for resting places and paths, by the learned potential PET-MAD-S 1.6 (72 atoms): 180 s on 8 vCPUs (Intel Xeon).", "r²SCAN+rVV10 climbing elastic band in our DFT code, with a search for lower electronic states at its top (72 atoms): 130 s on 16 vCPUs (AMD EPYC).", "single points in our DFT code, with searches for lower electronic states, by r²SCAN+rVV10, rev-vdW-DF2, RPBE, 4 runs (1 to 72 atoms): 57 to 274 s each on 16 vCPUs (AMD EPYC, AMD EPYC 9755).", "HSE06+rVV10 single point in our DFT code, started from r²SCAN+rVV10's, with searches for lower electronic states, 2 runs (72 atoms): 17 to 19 s each on one H100.", "single points in our DFT code, with searches for lower electronic states, by r²SCAN+rVV10 (71 atoms): 75 s on 16 vCPUs (Intel Xeon).", "HSE06+rVV10 single point in our DFT code, started from r²SCAN+rVV10's, with searches for lower electronic states, 2 runs (1 to 71 atoms): 28 to 37 s each on one H200.", "r²SCAN+rVV10 relaxation of the solid metal in our DFT code (1 atoms): 18 s on 8 vCPUs (AMD EPYC)."]}